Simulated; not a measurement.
{"conductor": "Cu (fcc)", "boundary": "Σ5 (210)[001] symmetric tilt boundary", "disorientation_deg": 36.9, "guest": "Si", "series": ["The resistance that guests add to the Σ5 (210)[001] symmetric tilt boundary of Cu (fcc)", "The resistance that Si adds to conductors' grain boundaries"], "method": "Landauer transmission at zero bias between two semi-infinite perfect crystals, from plane-wave PAW DFT in our DFT code, in r²SCAN, PBEsol and LAK (the meta-GGA of Lebeda, Aschebrock and Kümmel), all on one structure. The junction's potential comes from a slab of 61 atoms, with about 15 Å or more of each crystal, k-points that span 38 Å or more, a Gaussian smearing of 0.1 eV and no search for lower electronic states. Each crystal's potential comes from a bulk run of its own. The plane waves fade out smoothly around 450 eV in r²SCAN, 360 eV in PBEsol and 570 eV in LAK. The conductance per area, G, is averaged over the electrons' energies at 300 K, with the atoms at rest, and is summed over 1,905 inequivalent k-points in r²SCAN, which the program refined. With G₁ and G₂ the perfect crystals' ballistic conductances, the specific resistance is 1/G − (1/G₁ + 1/G₂)/2, a formula that takes the arriving electrons' directions to be randomised. 1 fΩ m² is 10⁻¹⁵ Ω m². Those sizes and methods are of the cell with 7.0 guests per nm². The clean boundary has the same cutoffs, in its own repeat.", "structure_found_by": "The clean boundary is flat, ordered and at 0 K. 1,082 trials on interatomic potentials, ranked by the learned potential PET-MAD, proposed its forms. r²SCAN relaxed the best in a periodic bicrystal, whose boundaries are about 12 Å apart, and this is the lowest that ended soundly, or the simplest that ties with it. It was then set between two perfect crystals at r²SCAN's lattice, which were held at the offset of that bicrystal's grains, and r²SCAN relaxed the 19 Å between them again, in a slab with about 7 Å or more of each. At 1.17 guests per nm², a learned potential proposed the guest's sites, r²SCAN relaxed 7 of them, and the lowest sound one was taken. Each denser cell starts from that site in a smaller repeat, with no new search, so it needn't be the lowest form at its coverage, and whether it would form wasn't calculated. Every cell was relaxed as a bicrystal with guests at one of its two boundaries, whose grains could part and slide, and then between perfect crystals as the clean one was. The guests are an ordered array, and not a random one. The dilute guest had no moment over 0.1 μB, so no cell has spin.", "tests": "On 15 ordered grain boundaries in 11 conductors, 25 Å of each crystal in the slab changed the resistance by at most 0.5%. Relaxing a region about 10 Å thicker around each of those boundaries changed its resistance by at most 2%. As a second code, SIESTA with TBtrans repeated 200 of our smaller ordered boundaries in PBEsol, on the same structures and by the same formula. Of those, 95 had a guest, and 183 were drawn at random. It gave no result on 2 more. Our DFT code's whole resistance differed from SIESTA's by a median 1.3%, and by at most 20%. In seven null tests, in which the guest was the host's own atom in a shaken supercell, the resistance came within 1.5% of the clean boundary's, and our margin for a real change is twice that. Without the refined run, what the guests add in the main method moved by a median 0.2% of the clean boundary's resistance, and by at most 3%, in 51 cells of 19 cases. A null test at copper's coherent twin was then 3.6% off, so without that run the margin is 7% at a boundary that reflects under a tenth.", "lab_check": "We found no usable measurement of what a known amount of an impurity adds to a boundary's resistance. On elemental metals' clean boundaries this method missed its lab check, as in earlier studies, since real polycrystals resisted up to several times as much.", "the_dilute_site": {"about": "In r²SCAN, PBEsol and RPBE, on r²SCAN's structures, scaled to each method's lattice, at a fixed length and at 0 K. A negative energy favours the boundary over the guest's lowest site in the bulk. In 20 tests, twice the area moved such an energy by about 0.04 eV on average (3 to 6% of the mean size), and by 0.2 eV at most. The lab check above isn't of these energies.", "sort": "in place of Cu", "distance_from_the_boundary's_plane_A": 1.16, "segregation_energy_eV": {"r²SCAN": -0.38, "PBEsol": -0.38, "RPBE": -0.35}}, "by_coverage": [{"guests_per_nm2": 1.17, "guests'_spacing_along_their_rows_and_between_those_A": [8.8, 9.8], "doubts": ["Some of these results are doubtful; see the notes after them."], "results": {"r²SCAN": {"specific_resistance_fOhm_m2": 0.189, "conductance_per_fOhm_m2": 0.9493, "perfect_crystal's_ballistic_conductance_per_fOhm_m2": 1.16, "percent_of_channels_reflected": 18.0, "program's_estimate_of_the_k_sum's_error_in_the_conductance_percent": 0.6}, "PBEsol": {"specific_resistance_fOhm_m2": 0.182, "conductance_per_fOhm_m2": 0.9571, "perfect_crystal's_ballistic_conductance_per_fOhm_m2": 1.16, "percent_of_channels_reflected": 17.5, "program's_estimate_of_the_k_sum's_error_in_the_conductance_percent": 0.6}, "LAK": {"specific_resistance_fOhm_m2": 0.199, "conductance_per_fOhm_m2": 0.9386, "perfect_crystal's_ballistic_conductance_per_fOhm_m2": 1.15, "percent_of_channels_reflected": 18.7, "program's_estimate_of_the_k_sum's_error_in_the_conductance_percent": 0.6}}, "clean_boundary's_specific_resistance_fOhm_m2": {"r²SCAN": 0.141, "PBEsol": 0.139, "LAK": 0.145}, "added_resistance_fOhm_m2": {"r²SCAN": 0.048, "PBEsol": 0.043, "LAK": 0.054}, "added_as_percent_of_the_clean": {"r²SCAN": 34, "PBEsol": 31, "LAK": 37}, "agreement": "All 3 methods with a value have it raise the resistance, by 31% to 37%.", "in_r²SCAN": {"guest's_neighbours_within_1.25_times_its_shortest_bonds_A": {"Cu": [2.24, 2.37, 2.39, 2.4, 2.42, 2.44, 2.44, 2.56, 2.57, 2.83]}, "widening_over_the_clean_boundary_A": 0.02, "grains'_slide_from_the_start_A": 0.08, "largest_change_in_a_distance_under_3.5_A_from_the_start_A": 0.05, "guest's_Bader_charge_e": 0.17}, "notes_on_the_results": {"doubts": ["In r²SCAN and PBEsol and LAK this cell or the clean one lacks the second, refined self-consistent run, so their difference is less sure."]}}, {"guests_per_nm2": 3.5, "guests'_spacing_along_their_rows_and_between_those_A": [4.4, 6.5], "doubts": ["Some of these results are doubtful; see the notes after them."], "results": {"r²SCAN": {"specific_resistance_fOhm_m2": 0.368, "conductance_per_fOhm_m2": 0.8115, "perfect_crystal's_ballistic_conductance_per_fOhm_m2": 1.16, "percent_of_channels_reflected": 29.9, "program's_estimate_of_the_k_sum's_error_in_the_conductance_percent": 0.5}, "PBEsol": {"specific_resistance_fOhm_m2": 0.35, "conductance_per_fOhm_m2": 0.8249, "perfect_crystal's_ballistic_conductance_per_fOhm_m2": 1.16, "percent_of_channels_reflected": 28.9, "program's_estimate_of_the_k_sum's_error_in_the_conductance_percent": 0.5}, "LAK": {"specific_resistance_fOhm_m2": 0.393, "conductance_per_fOhm_m2": 0.7943, "perfect_crystal's_ballistic_conductance_per_fOhm_m2": 1.15, "percent_of_channels_reflected": 31.2, "program's_estimate_of_the_k_sum's_error_in_the_conductance_percent": 0.5}}, "clean_boundary's_specific_resistance_fOhm_m2": {"r²SCAN": 0.141, "PBEsol": 0.139, "LAK": 0.145}, "added_resistance_fOhm_m2": {"r²SCAN": 0.227, "PBEsol": 0.211, "LAK": 0.248}, "added_as_percent_of_the_clean": {"r²SCAN": 161, "PBEsol": 152, "LAK": 171}, "agreement": "All 3 methods with a value have it raise the resistance, by 152% to 171%.", "in_r²SCAN": {"guest's_neighbours_within_1.25_times_its_shortest_bonds_A": {"Cu": [2.26, 2.37, 2.38, 2.38, 2.4, 2.41, 2.43, 2.46, 2.49]}, "widening_over_the_clean_boundary_A": 0.01, "grains'_slide_from_the_start_A": 1.34, "largest_change_in_a_distance_under_3.5_A_from_the_start_A": 1.01, "guest's_Bader_charge_e": 0.14}, "notes_on_the_results": {"doubts": ["From its start at the searched site the grains slid by 1.3 Å, and neighbours' distances changed by up to 1.0 Å. So the boundary has changed its form, and the added resistance includes that.", "In r²SCAN and PBEsol and LAK this cell or the clean one lacks the second, refined self-consistent run, so their difference is less sure."]}}, {"guests_per_nm2": 7.0, "guests'_spacing_along_their_rows_and_between_those_A": [3.6, 4.0], "doubts": ["Some of these results are doubtful; see the notes after them."], "results": {"r²SCAN": {"specific_resistance_fOhm_m2": 0.389, "conductance_per_fOhm_m2": 0.7976, "perfect_crystal's_ballistic_conductance_per_fOhm_m2": 1.16, "percent_of_channels_reflected": 31.0, "program's_estimate_of_the_k_sum's_error_in_the_conductance_percent": 0.4}, "PBEsol": {"specific_resistance_fOhm_m2": 0.37, "conductance_per_fOhm_m2": 0.8112, "perfect_crystal's_ballistic_conductance_per_fOhm_m2": 1.16, "percent_of_channels_reflected": 30.0, "program's_estimate_of_the_k_sum's_error_in_the_conductance_percent": 0.3}, "LAK": {"specific_resistance_fOhm_m2": 0.415, "conductance_per_fOhm_m2": 0.7798, "perfect_crystal's_ballistic_conductance_per_fOhm_m2": 1.15, "percent_of_channels_reflected": 32.3, "program's_estimate_of_the_k_sum's_error_in_the_conductance_percent": 0.4}}, "clean_boundary's_specific_resistance_fOhm_m2": {"r²SCAN": 0.141, "PBEsol": 0.139, "LAK": 0.145}, "added_resistance_fOhm_m2": {"r²SCAN": 0.248, "PBEsol": 0.231, "LAK": 0.27}, "added_as_percent_of_the_clean": {"r²SCAN": 175, "PBEsol": 166, "LAK": 186}, "agreement": "All 3 methods with a value have it raise the resistance, by 166% to 186%.", "in_r²SCAN": {"guest's_neighbours_within_1.25_times_its_shortest_bonds_A": {"Cu": [2.25, 2.4, 2.4, 2.41, 2.44, 2.47, 2.47, 2.49, 2.81, 2.81]}, "widening_over_the_clean_boundary_A": 0.13, "grains'_slide_from_the_start_A": 0.39, "largest_change_in_a_distance_under_3.5_A_from_the_start_A": 0.43, "guest's_Bader_charge_e": 0.17}, "notes_on_the_results": {"doubts": ["From its start at the searched site the grains slid by 0.4 Å, and neighbours' distances changed by up to 0.4 Å. So the boundary has changed its form, and the added resistance includes that.", "In r²SCAN and PBEsol and LAK this cell or the clean one lacks the second, refined self-consistent run, so their difference is less sure."]}}], "the_boundary": {"about": "In r²SCAN, for the clean boundary in the periodic bicrystal. A bond joins atoms within 3.05 Å. An atom is disturbed if its neighbours lie, as a root mean square, over a tenth of the shortest bond from their places in either grain.", "lattice_constants_A": [3.576, 3.576, 3.576], "energy_J_m2": 0.999, "excess_volume_A3_per_A2": 0.35, "repeat's_area_A2": 14.3, "the_boundary's_plane_is": "a mirror", "disturbed_atoms_per_nm2": 35.0, "net_bonds_missing_per_nm2": 21.0, "shortest_distances_A": {"bicrystal": {"Cu–Cu": 2.27}, "bulk": {"Cu–Cu": 2.53}}}, "structure_at_7.0_guests_per_nm2": {"guest's_place_among_the_atoms_between_counted_from_0": 10, "repeat_in_the_plane_A": [[3.5757, 0.0, 0.0], [-1.7878, 3.9977, 0.0]], "lower_crystal": {"fills_the_heights_below_A": 2.998, "vectors_A": [[-3.5757, 0.0, 0.0], [-1.7878, -3.9977, 0.0], [-1.7878, -1.5991, 0.7995]], "atoms_A": [["Cu", 0.892, 3.104, 6.596]]}, "atoms_between_A": [["Cu", 0.892, 1.505, 3.394], ["Cu", 0.892, 3.901, 4.203], ["Cu", -0.896, 2.299, 4.999], ["Cu", 0.892, 0.697, 5.798], ["Cu", 0.892, 3.087, 6.604], ["Cu", 2.68, 1.479, 7.404], ["Cu", -0.896, 3.882, 8.204], ["Cu", 0.892, 2.298, 8.999], ["Cu", 2.68, 0.684, 9.86], ["Cu", -0.896, 3.074, 10.709], ["Si", 0.892, 1.458, 11.258], ["Cu", 0.892, 3.645, 12.446], ["Cu", 0.892, 1.183, 13.489], ["Cu", -0.895, 2.773, 14.147], ["Cu", 2.68, 0.337, 14.993], ["Cu", 0.892, 1.953, 15.812], ["Cu", -0.895, 3.537, 16.601], ["Cu", 2.68, 1.136, 17.402], ["Cu", 0.892, 2.734, 18.209], ["Cu", 0.892, 0.335, 19.006], ["Cu", 2.68, 1.93, 19.812], ["Cu", 0.892, 3.528, 20.609], ["Cu", 0.892, 1.126, 21.415]], "upper_crystal": {"fills_the_heights_above_A": 21.814, "vectors_A": [[3.5757, 0.0, 0.0], [1.7878, 3.9977, 0.0], [1.7878, 1.5991, 0.7995]], "atoms_A": [["Cu", 0.892, 2.723, 18.216]]}}, "run_times": ["r²SCAN relaxation between two leads, in our DFT code, 2 runs (41 atoms): 29 to 47 s each on 16 vCPUs (AMD EPYC).", "r²SCAN relaxation of a bicrystal and its third vector, in our DFT code (180 atoms): 140 s on 32 vCPUs (AMD EPYC).", "r²SCAN relaxation of a bicrystal and its third vector, in our DFT code (180 atoms): 12 s on one H200.", "r²SCAN relaxation between two leads, in our DFT code, 2 runs (82 to 246 atoms): 85 to 581 s each on 32 vCPUs (AMD EPYC).", "r²SCAN transmission in our DFT code, 2 runs (122 to 366 atoms): 100 to 592 s each on one H100.", "PBEsol transmission in our DFT code, 2 runs (122 to 366 atoms): 98 to 520 s each on one H100.", "LAK transmission in our DFT code, 2 runs (122 to 366 atoms): 120 to 726 s each on one H100.", "r²SCAN transmission in our DFT code, 2 runs (61 atoms): 501 to 1,648 s each on 16 vCPUs (Intel Xeon).", "PBEsol transmission in our DFT code, 2 runs (61 atoms): 640 to 755 s each on 16 vCPUs (AMD EPYC, Intel Xeon).", "LAK transmission in our DFT code, 2 runs (61 atoms): 407 to 1,039 s each on 16 vCPUs (AMD EPYC).", "r²SCAN relaxation of a bicrystal and its third vector, in our DFT code, 4 runs (30 to 60 atoms): 8 to 431 s each on 16 vCPUs (AMD EPYC, Intel Xeon)."]}